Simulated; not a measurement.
{"series": "On α-AlF₃(01-12) at its sixfold site, a reagent hands one H to one Al atom, and leaves with one of the surface's halogen atoms", "what_changes": "the reagent", "about": "These values are gathered from the members' own records, and the series may have further members that aren't given here. A pair of members is compared in the methods that have both. The methods disagree on it if two put it in opposite orders, each by more than any stated margin, and it's otherwise too close to tell if one is within that margin. Signs are counted likewise. A percentage is null where the mean size is within the margin. Agreement between methods doesn't show that they're right.", "quantities": [{"quantity": "the barrier from the lowest earlier minimum on the surface to the saddle, in eV", "methods_and_checks": ["A model of a step in thermal atomic layer etching. Materials and reagents are varied systematically, so this pair needn't be a known or workable etch. A star marks what is bound to the surface. Each gas is the one written molecule, though some would condense or form dimers, as those of Al and Ga do strongly. Plane-wave PAW DFT on slabs in the DFT code, with no zero-point terms. A learned potential proposed the structures, r²SCAN+rVV10 converged them, and any other method is a single point on those. This sort missed our check against the temperatures at which chlorosilanes begin to exchange Cl for F on fluoride powders, which tests only an order. Over 14 cases, the path's highest point over the free reagent in r²SCAN+rVV10 put 16 of 22 like pairs (73%) in the measured order, where the mark was 75% and chance gives 50%. No other reagent or sort of surface was tested. Si(CH₃)₄, which doesn't react, lay above SiCl₄ on 5 of the 5 fluorides that have both values, where the mark was 5 of 6. No single step's measured barrier was found. RPBE has no dispersion term, so can put a state that dispersion binds, as it does a large adsorbed molecule, far too high. The methods' agreement is therefore also counted without it. A search with twice the effort and another seed led DFT to a highest saddle or a product over 0.1 eV lower in 8 of 28 repeated cases (by up to 1.19 eV), and to another sort of outcome in 3. On bare oxides alone, it found a lower one in 4 of 7. "], "members": [{"member": "AlH(CH₃)₂", "note": "F* + AlH(CH₃)₂ → H* + AlF(CH₃)₂. Al goes to a terminal F of the same Al atom. The Al–F bond is already made at the path's start, and its forming may have a barrier. In r²SCAN+rVV10 this path's own products lie 0.8 eV above the saddle. In r²SCAN+rVV10 another proposed path, which wasn't followed, has a saddle 1.0 eV lower. Its own record lists a doubt.", "r²SCAN+rVV10": 1.07, "HSE06-D3(BJ)": 1.06, "rev-vdW-DF2": 1.02, "RPBE": 0.97, "ωB97M-V": 1.07}, {"member": "SiHCl(CH₃)₂", "note": "F* + SiHCl(CH₃)₂ → H* + SiFCl(CH₃)₂. Si goes to a terminal F of the same Al atom. The path starts after a move of one of the surface's F, whose barrier is unknown. In r²SCAN+rVV10 this path's own products lie 0.6 eV above the saddle. Its own record lists a doubt. It counts from the gas bound at another site.", "r²SCAN+rVV10": 1.02, "HSE06-D3(BJ)": 1.01, "rev-vdW-DF2": 0.94, "RPBE": 0.93, "ωB97M-V": 1.07}], "agreement": {"margin": 0.03, "all methods but RPBE": {"on_each_member's_sign": {"agree": 2, "disagree": 0}, "on_each_pair's_order": {"agree": 0, "disagree": 0, "too_close_to_tell": 1}}, "all methods": {"on_each_member's_sign": {"agree": 2, "disagree": 0}, "on_each_pair's_order": {"agree": 0, "disagree": 0, "too_close_to_tell": 1}}, "HSE06-D3(BJ) against r²SCAN+rVV10": {"on_each_member's_sign": {"agree": 2, "disagree": 0}, "on_each_pair's_order": {"agree": 1, "disagree": 0}, "mean_difference": -0.01, "mean_absolute_difference_as_percent_of_the_mean_size": 1.0, "mean_absolute_difference_in_changes_between_members_as_percent_of_their_mean_size": 0.0}, "rev-vdW-DF2 against r²SCAN+rVV10": {"on_each_member's_sign": {"agree": 2, "disagree": 0}, "on_each_pair's_order": {"agree": 1, "disagree": 0}, "mean_difference": -0.065, "mean_absolute_difference_as_percent_of_the_mean_size": 6.2, "mean_absolute_difference_in_changes_between_members_as_percent_of_their_mean_size": 60.0}, "ωB97M-V against r²SCAN+rVV10": {"on_each_member's_sign": {"agree": 2, "disagree": 0}, "on_each_pair's_order": {"agree": 0, "disagree": 0, "too_close_to_tell": 1}, "mean_difference": 0.025, "mean_absolute_difference_as_percent_of_the_mean_size": 2.4, "mean_absolute_difference_in_changes_between_members_as_percent_of_their_mean_size": 100.0}, "RPBE against r²SCAN+rVV10": {"on_each_member's_sign": {"agree": 2, "disagree": 0}, "on_each_pair's_order": {"agree": 1, "disagree": 0}, "mean_difference": -0.095, "mean_absolute_difference_as_percent_of_the_mean_size": 9.1, "mean_absolute_difference_in_changes_between_members_as_percent_of_their_mean_size": 20.0}}}, {"quantity": "the largest rise on the whole way from the reactants to the products, any desorption included, in eV", "methods_and_checks": ["A model of a step in thermal atomic layer etching. Materials and reagents are varied systematically, so this pair needn't be a known or workable etch. A star marks what is bound to the surface. Each gas is the one written molecule, though some would condense or form dimers, as those of Al and Ga do strongly. Plane-wave PAW DFT on slabs in the DFT code, with no zero-point terms. A learned potential proposed the structures, r²SCAN+rVV10 converged them, and any other method is a single point on those. This sort missed our check against the temperatures at which chlorosilanes begin to exchange Cl for F on fluoride powders, which tests only an order. Over 14 cases, the path's highest point over the free reagent in r²SCAN+rVV10 put 16 of 22 like pairs (73%) in the measured order, where the mark was 75% and chance gives 50%. No other reagent or sort of surface was tested. Si(CH₃)₄, which doesn't react, lay above SiCl₄ on 5 of the 5 fluorides that have both values, where the mark was 5 of 6. No single step's measured barrier was found. RPBE has no dispersion term, so can put a state that dispersion binds, as it does a large adsorbed molecule, far too high. The methods' agreement is therefore also counted without it. A search with twice the effort and another seed led DFT to a highest saddle or a product over 0.1 eV lower in 8 of 28 repeated cases (by up to 1.19 eV), and to another sort of outcome in 3. On bare oxides alone, it found a lower one in 4 of 7. "], "members": [{"member": "AlH(CH₃)₂", "note": "F* + AlH(CH₃)₂ → H* + AlF(CH₃)₂. Al goes to a terminal F of the same Al atom. The Al–F bond is already made at the path's start, and its forming may have a barrier. In r²SCAN+rVV10 this path's own products lie 0.8 eV above the saddle. In r²SCAN+rVV10 another proposed path, which wasn't followed, has a saddle 1.0 eV lower. Its own record lists a doubt.", "r²SCAN+rVV10": 2.89, "HSE06-D3(BJ)": 2.74, "rev-vdW-DF2": 2.5, "RPBE": 1.64, "ωB97M-V": 2.81}, {"member": "SiHCl(CH₃)₂", "note": "F* + SiHCl(CH₃)₂ → H* + SiFCl(CH₃)₂. Si goes to a terminal F of the same Al atom. The path starts after a move of one of the surface's F, whose barrier is unknown. In r²SCAN+rVV10 this path's own products lie 0.6 eV above the saddle. Its own record lists a doubt. It counts from the gas bound at another site.", "r²SCAN+rVV10": 1.62, "HSE06-D3(BJ)": 1.53, "rev-vdW-DF2": 1.36, "RPBE": 0.93, "ωB97M-V": 1.57}], "agreement": {"margin": 0.03, "all methods but RPBE": {"on_each_member's_sign": {"agree": 2, "disagree": 0}, "on_each_pair's_order": {"agree": 1, "disagree": 0}}, "all methods": {"on_each_member's_sign": {"agree": 2, "disagree": 0}, "on_each_pair's_order": {"agree": 1, "disagree": 0}}, "HSE06-D3(BJ) against r²SCAN+rVV10": {"on_each_member's_sign": {"agree": 2, "disagree": 0}, "on_each_pair's_order": {"agree": 1, "disagree": 0}, "mean_difference": -0.12, "mean_absolute_difference_as_percent_of_the_mean_size": 5.3, "mean_absolute_difference_in_changes_between_members_as_percent_of_their_mean_size": 4.7}, "rev-vdW-DF2 against r²SCAN+rVV10": {"on_each_member's_sign": {"agree": 2, "disagree": 0}, "on_each_pair's_order": {"agree": 1, "disagree": 0}, "mean_difference": -0.325, "mean_absolute_difference_as_percent_of_the_mean_size": 14.4, "mean_absolute_difference_in_changes_between_members_as_percent_of_their_mean_size": 10.2}, "ωB97M-V against r²SCAN+rVV10": {"on_each_member's_sign": {"agree": 2, "disagree": 0}, "on_each_pair's_order": {"agree": 1, "disagree": 0}, "mean_difference": -0.065, "mean_absolute_difference_as_percent_of_the_mean_size": 2.9, "mean_absolute_difference_in_changes_between_members_as_percent_of_their_mean_size": 2.4}, "RPBE against r²SCAN+rVV10": {"on_each_member's_sign": {"agree": 2, "disagree": 0}, "on_each_pair's_order": {"agree": 1, "disagree": 0}, "mean_difference": -0.97, "mean_absolute_difference_as_percent_of_the_mean_size": 43.0, "mean_absolute_difference_in_changes_between_members_as_percent_of_their_mean_size": 44.1}}}, {"quantity": "the saddle's energy from the gas, in eV", "methods_and_checks": ["A model of a step in thermal atomic layer etching. Materials and reagents are varied systematically, so this pair needn't be a known or workable etch. A star marks what is bound to the surface. Each gas is the one written molecule, though some would condense or form dimers, as those of Al and Ga do strongly. Plane-wave PAW DFT on slabs in the DFT code, with no zero-point terms. A learned potential proposed the structures, r²SCAN+rVV10 converged them, and any other method is a single point on those. This sort missed our check against the temperatures at which chlorosilanes begin to exchange Cl for F on fluoride powders, which tests only an order. Over 14 cases, the path's highest point over the free reagent in r²SCAN+rVV10 put 16 of 22 like pairs (73%) in the measured order, where the mark was 75% and chance gives 50%. No other reagent or sort of surface was tested. Si(CH₃)₄, which doesn't react, lay above SiCl₄ on 5 of the 5 fluorides that have both values, where the mark was 5 of 6. No single step's measured barrier was found. RPBE has no dispersion term, so can put a state that dispersion binds, as it does a large adsorbed molecule, far too high. The methods' agreement is therefore also counted without it. A search with twice the effort and another seed led DFT to a highest saddle or a product over 0.1 eV lower in 8 of 28 repeated cases (by up to 1.19 eV), and to another sort of outcome in 3. On bare oxides alone, it found a lower one in 4 of 7. "], "members": [{"member": "AlH(CH₃)₂", "note": "F* + AlH(CH₃)₂ → H* + AlF(CH₃)₂. Al goes to a terminal F of the same Al atom. The Al–F bond is already made at the path's start, and its forming may have a barrier. In r²SCAN+rVV10 this path's own products lie 0.8 eV above the saddle. In r²SCAN+rVV10 another proposed path, which wasn't followed, has a saddle 1.0 eV lower. Its own record lists a doubt.", "r²SCAN+rVV10": -0.76, "HSE06-D3(BJ)": -0.67, "rev-vdW-DF2": -0.51, "RPBE": 0.29, "ωB97M-V": -0.68}, {"member": "SiHCl(CH₃)₂", "note": "F* + SiHCl(CH₃)₂ → H* + SiFCl(CH₃)₂. Si goes to a terminal F of the same Al atom. The path starts after a move of one of the surface's F, whose barrier is unknown. In r²SCAN+rVV10 this path's own products lie 0.6 eV above the saddle. Its own record lists a doubt.", "r²SCAN+rVV10": -0.09, "HSE06-D3(BJ)": -0.03, "rev-vdW-DF2": 0.01, "RPBE": 0.88, "ωB97M-V": -0.03}], "agreement": {"margin": 0.03, "all methods but RPBE": {"on_each_member's_sign": {"agree": 1, "disagree": 0, "too_close_to_tell": 1}, "on_each_pair's_order": {"agree": 1, "disagree": 0}}, "all methods": {"on_each_member's_sign": {"agree": 0, "disagree": 2}, "on_each_pair's_order": {"agree": 1, "disagree": 0}}, "HSE06-D3(BJ) against r²SCAN+rVV10": {"on_each_member's_sign": {"agree": 1, "disagree": 0, "too_close_to_tell": 1}, "on_each_pair's_order": {"agree": 1, "disagree": 0}, "mean_difference": 0.075, "mean_absolute_difference_as_percent_of_the_mean_size": 17.6, "mean_absolute_difference_in_changes_between_members_as_percent_of_their_mean_size": 4.5}, "rev-vdW-DF2 against r²SCAN+rVV10": {"on_each_member's_sign": {"agree": 1, "disagree": 0, "too_close_to_tell": 1}, "on_each_pair's_order": {"agree": 1, "disagree": 0}, "mean_difference": 0.175, "mean_absolute_difference_as_percent_of_the_mean_size": 41.2, "mean_absolute_difference_in_changes_between_members_as_percent_of_their_mean_size": 22.4}, "ωB97M-V against r²SCAN+rVV10": {"on_each_member's_sign": {"agree": 1, "disagree": 0, "too_close_to_tell": 1}, "on_each_pair's_order": {"agree": 1, "disagree": 0}, "mean_difference": 0.07, "mean_absolute_difference_as_percent_of_the_mean_size": 16.5, "mean_absolute_difference_in_changes_between_members_as_percent_of_their_mean_size": 3.0}, "RPBE against r²SCAN+rVV10": {"on_each_member's_sign": {"agree": 0, "disagree": 2}, "on_each_pair's_order": {"agree": 1, "disagree": 0}, "mean_difference": 1.01, "mean_absolute_difference_as_percent_of_the_mean_size": 237.6, "mean_absolute_difference_in_changes_between_members_as_percent_of_their_mean_size": 11.9}}}, {"quantity": "the adsorption energy, in eV", "methods_and_checks": ["A model of a step in thermal atomic layer etching. Materials and reagents are varied systematically, so this pair needn't be a known or workable etch. A star marks what is bound to the surface. Each gas is the one written molecule, though some would condense or form dimers, as those of Al and Ga do strongly. Plane-wave PAW DFT on slabs in the DFT code, with no zero-point terms. A learned potential proposed the structures, r²SCAN+rVV10 converged them, and any other method is a single point on those. This sort missed our check against the temperatures at which chlorosilanes begin to exchange Cl for F on fluoride powders, which tests only an order. Over 14 cases, the path's highest point over the free reagent in r²SCAN+rVV10 put 16 of 22 like pairs (73%) in the measured order, where the mark was 75% and chance gives 50%. No other reagent or sort of surface was tested. Si(CH₃)₄, which doesn't react, lay above SiCl₄ on 5 of the 5 fluorides that have both values, where the mark was 5 of 6. No single step's measured barrier was found. RPBE has no dispersion term, so can put a state that dispersion binds, as it does a large adsorbed molecule, far too high. The methods' agreement is therefore also counted without it. A search with twice the effort and another seed led DFT to a highest saddle or a product over 0.1 eV lower in 8 of 28 repeated cases (by up to 1.19 eV), and to another sort of outcome in 3. On bare oxides alone, it found a lower one in 4 of 7. "], "members": [{"member": "AlH(CH₃)₂", "note": "F* + AlH(CH₃)₂ → H* + AlF(CH₃)₂. The gas is bound as an adduct, by its Al to the surface's F. Its own record lists a doubt.", "r²SCAN+rVV10": -2.55, "HSE06-D3(BJ)": -2.47, "rev-vdW-DF2": -2.28, "RPBE": -1.51, "ωB97M-V": -2.45}, {"member": "SiHCl(CH₃)₂", "note": "F* + SiHCl(CH₃)₂ → H* + SiFCl(CH₃)₂. Its own record lists a doubt.", "r²SCAN+rVV10": -1.11, "HSE06-D3(BJ)": -1.04, "rev-vdW-DF2": -0.93, "RPBE": -0.05, "ωB97M-V": -1.1}], "agreement": {"margin": 0.03, "all methods but RPBE": {"on_each_member's_sign": {"agree": 2, "disagree": 0}, "on_each_pair's_order": {"agree": 1, "disagree": 0}}, "all methods": {"on_each_member's_sign": {"agree": 2, "disagree": 0}, "on_each_pair's_order": {"agree": 1, "disagree": 0}}, "HSE06-D3(BJ) against r²SCAN+rVV10": {"on_each_member's_sign": {"agree": 2, "disagree": 0}, "on_each_pair's_order": {"agree": 1, "disagree": 0}, "mean_difference": 0.075, "mean_absolute_difference_as_percent_of_the_mean_size": 4.1, "mean_absolute_difference_in_changes_between_members_as_percent_of_their_mean_size": 0.7}, "rev-vdW-DF2 against r²SCAN+rVV10": {"on_each_member's_sign": {"agree": 2, "disagree": 0}, "on_each_pair's_order": {"agree": 1, "disagree": 0}, "mean_difference": 0.225, "mean_absolute_difference_as_percent_of_the_mean_size": 12.3, "mean_absolute_difference_in_changes_between_members_as_percent_of_their_mean_size": 6.2}, "ωB97M-V against r²SCAN+rVV10": {"on_each_member's_sign": {"agree": 2, "disagree": 0}, "on_each_pair's_order": {"agree": 1, "disagree": 0}, "mean_difference": 0.055, "mean_absolute_difference_as_percent_of_the_mean_size": 3.0, "mean_absolute_difference_in_changes_between_members_as_percent_of_their_mean_size": 6.2}, "RPBE against r²SCAN+rVV10": {"on_each_member's_sign": {"agree": 2, "disagree": 0}, "on_each_pair's_order": {"agree": 1, "disagree": 0}, "mean_difference": 1.05, "mean_absolute_difference_as_percent_of_the_mean_size": 57.4, "mean_absolute_difference_in_changes_between_members_as_percent_of_their_mean_size": 1.4}}}, {"quantity": "the reaction energy, in eV", "methods_and_checks": ["A model of a step in thermal atomic layer etching. Materials and reagents are varied systematically, so this pair needn't be a known or workable etch. A star marks what is bound to the surface. Each gas is the one written molecule, though some would condense or form dimers, as those of Al and Ga do strongly. Plane-wave PAW DFT on slabs in the DFT code, with no zero-point terms. A learned potential proposed the structures, r²SCAN+rVV10 converged them, and any other method is a single point on those. This sort missed our check against the temperatures at which chlorosilanes begin to exchange Cl for F on fluoride powders, which tests only an order. Over 14 cases, the path's highest point over the free reagent in r²SCAN+rVV10 put 16 of 22 like pairs (73%) in the measured order, where the mark was 75% and chance gives 50%. No other reagent or sort of surface was tested. Si(CH₃)₄, which doesn't react, lay above SiCl₄ on 5 of the 5 fluorides that have both values, where the mark was 5 of 6. No single step's measured barrier was found. RPBE has no dispersion term, so can put a state that dispersion binds, as it does a large adsorbed molecule, far too high. The methods' agreement is therefore also counted without it. A search with twice the effort and another seed led DFT to a highest saddle or a product over 0.1 eV lower in 8 of 28 repeated cases (by up to 1.19 eV), and to another sort of outcome in 3. On bare oxides alone, it found a lower one in 4 of 7. "], "members": [{"member": "AlH(CH₃)₂", "note": "F* + AlH(CH₃)₂ → H* + AlF(CH₃)₂. Its own record lists a doubt.", "r²SCAN+rVV10": 0.02, "HSE06-D3(BJ)": -0.02, "rev-vdW-DF2": -0.08, "RPBE": -0.11, "ωB97M-V": -0.01}, {"member": "SiHCl(CH₃)₂", "note": "F* + SiHCl(CH₃)₂ → H* + SiFCl(CH₃)₂. Its own record lists a doubt.", "r²SCAN+rVV10": 0.5, "HSE06-D3(BJ)": 0.49, "rev-vdW-DF2": 0.44, "RPBE": 0.44, "ωB97M-V": 0.46}], "agreement": {"margin": 0.03, "all methods but RPBE": {"on_each_member's_sign": {"agree": 1, "disagree": 0, "too_close_to_tell": 1}, "on_each_pair's_order": {"agree": 1, "disagree": 0}}, "all methods": {"on_each_member's_sign": {"agree": 1, "disagree": 0, "too_close_to_tell": 1}, "on_each_pair's_order": {"agree": 1, "disagree": 0}}, "HSE06-D3(BJ) against r²SCAN+rVV10": {"on_each_member's_sign": {"agree": 1, "disagree": 0, "too_close_to_tell": 1}, "on_each_pair's_order": {"agree": 1, "disagree": 0}, "mean_difference": -0.025, "mean_absolute_difference_as_percent_of_the_mean_size": 9.6, "mean_absolute_difference_in_changes_between_members_as_percent_of_their_mean_size": 6.2}, "rev-vdW-DF2 against r²SCAN+rVV10": {"on_each_member's_sign": {"agree": 1, "disagree": 0, "too_close_to_tell": 1}, "on_each_pair's_order": {"agree": 1, "disagree": 0}, "mean_difference": -0.08, "mean_absolute_difference_as_percent_of_the_mean_size": 30.8, "mean_absolute_difference_in_changes_between_members_as_percent_of_their_mean_size": 8.3}, "ωB97M-V against r²SCAN+rVV10": {"on_each_member's_sign": {"agree": 1, "disagree": 0, "too_close_to_tell": 1}, "on_each_pair's_order": {"agree": 1, "disagree": 0}, "mean_difference": -0.035, "mean_absolute_difference_as_percent_of_the_mean_size": 13.5, "mean_absolute_difference_in_changes_between_members_as_percent_of_their_mean_size": 2.1}, "RPBE against r²SCAN+rVV10": {"on_each_member's_sign": {"agree": 1, "disagree": 0, "too_close_to_tell": 1}, "on_each_pair's_order": {"agree": 1, "disagree": 0}, "mean_difference": -0.095, "mean_absolute_difference_as_percent_of_the_mean_size": 36.5, "mean_absolute_difference_in_changes_between_members_as_percent_of_their_mean_size": 14.6}}}]}